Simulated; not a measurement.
{"formula": "CuSnGeTe3", "space_group": "P2_1/m", "property": "plasma frequency and Fermi velocity", "method": {"name": "r²SCAN+rVV10", "program": "The DFT code and BoltzTraP2 26.3.1", "known_error": "In our tests on 28 metals, its plasma frequencies missed the measured ones by 13% in the median and were mostly too high, most of all in the magnets Fe and FeSn, at 1.7 and 2.6 times the measured."}, "notes": ["BoltzTraP2 interpolated the bands from 3696 irreducible k-points. The sums over the Fermi surface are at 300 K, without spin–orbit coupling. The plasma frequency is Drude's, unscreened. All electrons are taken to have one mean free path λ, which isn't calculated. Correlations that make electrons heavier are left out."], "values": {"plasma_frequency_eV": 2.73, "rms_fermi_velocity_1e5_m_per_s": 3.91, "resistivity_times_mean_free_path_1e-16_ohm_m2": 28.5, "lowest_plasma_frequency_eV": 2.25, "highest_plasma_frequency_eV": 3.2, "resistivity_times_mean_free_path_along_best_axis_1e-16_ohm_m2": 21.8, "resistivity_times_mean_free_path_along_worst_axis_1e-16_ohm_m2": 38.5}, "structure": {"cell": {"a": 8.607, "b": 4.212, "c": 9.222, "beta": 103.43}, "sites": [["Cu", "2e", 0.0736, 0.25, 0.0314], ["Sn", "2e", 0.174, 0.25, 0.6909], ["Ge", "2e", 0.6586, 0.25, 0.6443], ["Te", "2e", 0.1075, 0.25, 0.3581], ["Te", "2e", 0.5659, 0.25, 0.3192], ["Te", "2e", 0.758, 0.25, 0.9677]], "relaxed_in": "r²SCAN+rVV10", "starting_structure": "a calculated one from the Alexandria database"}, "ground_state": {"method": "r²SCAN+rVV10", "program": "dft", "energy_above_hull_meV_per_atom": 79, "magnetic_order": "none"}, "notes_on_the_results": {"notes": ["The plasma frequency is 3.20 eV along b, 2.67 at 16° from a and 2.25 at 16° from the normal to the ab plane, with a root mean square of 2.73. On their own k-mesh, these sums have 0.51 states per eV and atom at the Fermi level.", "The resistivity times λ is 21.8 × 10⁻¹⁶ Ω m² along b, 30.2 at 14° from [10−1] and 38.5 at 10° from [101], with a harmonic mean of 28.5."]}, "run_times": {"this_property": ["r²SCAN+rVV10 single point with band energies, 11 runs (12 atoms, 150 k-points): from 18 s (bands at 72 k-points) to 60 s (bands at 1,284 k-points) on 16 vCPUs (Intel Xeon), summing to 7.4 min.", "BoltzTraP2, band interpolation and Boltzmann transport, 4 runs (12 atoms, 5 bands): from 3 s (72 irreducible k-points) to 8 s (1,284 irreducible k-points) on 4 vCPUs (Intel Xeon), summing to 17 s.", "BoltzTraP2, band interpolation and Boltzmann transport (12 atoms, 5 bands, 3,696 irreducible k-points): 30 s on 32 vCPUs (Intel Xeon).", "Together these used 2.3 vCPU-hours."]}}